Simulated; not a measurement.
{"formula": "InSeI", "space_group": "P3m1", "property": "orbital make-up of the electronic states", "method": {"name": "r²SCAN+rVV10, with Löwdin's projections of the states", "program": "our DFT code", "known_error": "In our tests on 61 crystals, our DFT code and VASP agreed within 0.05 eV on a centre and 1 point on a share nine times in ten, but another choice of orbitals often changes a share by 10 to 60% of itself, and typically moves a centre by 0.1 eV, or by 0.3 for an early metal's d and 0.7 for a metal's p."}, "notes": ["Our DFT code projects the states on free atoms' orbitals, made orthogonal by Löwdin's method, and our own script averages over energy, so counts and shares are approximate.", "A shell's centre is the mean energy of the middle 80% of its filled states, over all its element's atoms, and its marks are the means around their 10% and 90% points. Its count includes its share of the bonds, so a formally empty shell has one too.", "Energies are from the valence-band top, and states are counted down to −17 eV. A shell may have gaps between its marks, so its centre is a mean and needn't be a level. Weight in a distant band can pull a mark far out, and the centre too.", "The shares of the highest filled and the lowest empty state are means over any states that are degenerate with them. Those within 0.3 eV can differ, since a flatter band nearby can outweigh that state.", "The rest of the states lies in shells that aren't named, such as most elements' outer s, or in no orbital, as between the atoms.", "These states are calculated without spin–orbit coupling, which would split I 5p, In 5p and Se 4p.", "The remaining notes are on the crystal's structure and ground state.", "The gap in r²SCAN+rVV10 is typically 20 to 30% too narrow, by our tests.", "With spin–orbit coupling a gap in r²SCAN+rVV10 is usually too narrow, so it needn't be nearer the real one than the gap without."], "values": {"filled_shells": {"In 5s": {"electrons_per_atom": 1.0, "centre_eV": -5.34, "lower_mark_eV": -10.7, "upper_mark_eV": -3.6}, "In 5p": {"electrons_per_atom": 1.6, "centre_eV": null, "lower_mark_eV": null, "upper_mark_eV": -1.2}, "Se 4p": {"electrons_per_atom": 4.5, "centre_eV": -1.7, "lower_mark_eV": -4.6, "upper_mark_eV": -0.4}, "I 5p": {"electrons_per_atom": 5.2, "centre_eV": -1.73, "lower_mark_eV": -4.0, "upper_mark_eV": -0.4}}, "shares_within_0.3_eV_of_the_valence_band_top_percent": {"I 5p": 51, "Se 4p": 46, "In 5p": 1, "the rest": 2}, "shares_within_0.3_eV_of_the_conduction_band_bottom_percent": {"In 5s": 43, "Se 4p": 24, "I 5p": 18, "In 5p": 7, "the rest": 7}, "shares_of_the_highest_filled_state_percent": {"Se 4p": 55, "I 5p": 42, "the rest": 2}, "shares_of_the_lowest_empty_state_percent": {"In 5s": 45, "Se 4p": 24, "I 5p": 18, "In 5p": 7, "the rest": 8}}, "structure": {"cell": {"a": 4.036, "c": 6.605}, "sites": [["In", "1a", 0, 0, 0], ["Se", "1b", "1/3", "2/3", 0.1966], ["I", "1c", "2/3", "1/3", 0.6937]], "relaxed_in": "r²SCAN+rVV10", "starting_structure": "a calculated one from the Alexandria database"}, "ground_state": {"method": "r²SCAN+rVV10", "program": "our DFT code", "energy_above_hull_meV_per_atom": 0, "magnetic_order": "none"}, "notes_on_the_results": {"notes": ["Part of In 5p lies far down, among the s bands, which pull its lower mark down to −12.3 eV, and can pull its centre too, which comes out at −5.06 eV, so neither is given as a value."]}, "run_times": {"this_property": ["Our DFT code, r²SCAN+rVV10 single point with density of states (3 atoms, 196 k-points, 2,304-point k-mesh for the density of states): 25 s on 4 vCPUs (Intel Xeon)."]}}